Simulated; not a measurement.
{"formula": "SrAgIn11", "space_group": "C2/m", "property": "relaxed structure and formation energy", "method": {"name": "r²SCAN", "program": "dft", "known_error": "On alloys and other crystals with few anions or none in our tests, it missed measured formation enthalpies by 0.05 eV per atom and volumes by 1.5% on average. Its competing phases and elements may have used any of our builds. Put on one zero, their energies agreed within 0.13 meV per atom in nine of ten, but about one magnetic run in fifty ended in another state."}, "notes": ["A learned potential took the relaxation's first steps, and DFT finished it. No distortion of lower symmetry was looked for, except any that an order of spins or orbitals brings, so the crystal may be unstable against one.", "The hull is built from a list of measured and predicted phases of these elements, in the same method. Most of those were relaxed by a learned potential and then loosely by DFT, which in a few left the potential's cell as it was.", "In our tests the cohesive energies of 22 transition metals missed by 0.4 eV per atom on average, and a compound carries its elements' errors in proportion.", "The states at the Fermi level are averaged over about 0.1 eV.", "A label such as In1 counts that element's sites, in the structure's order.", "The formation energy is relative to fcc Sr (ferromagnetic in r²SCAN, unlike the real metal; the moments lower that metal by about 8 meV per Sr atom), fcc Ag and tetragonal In.", "Our list of phases has no other structure of this formula, so none was compared."], "structure": {"cell": {"a": 6.044, "b": 14.014, "c": 8.51, "beta": 104.51}, "sites": [["Sr", "2a", 0, 0, 0], ["Ag", "2d", 0, 0.5, 0.5], ["In", "2c", 0, 0, 0.5], ["In", "4e", 0.25, 0.25, 0], ["In", "8j", 0.1227, 0.3927, 0.2286], ["In", "8j", 0.2064, 0.1742, 0.3629]], "relaxed_in": "r²SCAN", "before_relaxation": {"source": "a calculated one from the Alexandria database", "space_group": "C2/m", "cell": {"a": 5.954, "b": 15.168, "c": 8.288, "beta": 107.16}, "sites": [["Sr", "2a", 0, 0, 0], ["Ag", "2d", 0, 0.5, 0.5], ["In", "2c", 0, 0, 0.5], ["In", "4e", 0.25, 0.25, 0], ["In", "8j", 0.104, 0.3973, 0.2158], ["In", "8j", 0.1866, 0.1755, 0.3622]]}}, "values": {"formation_energy_eV_per_atom": -0.115, "energy_above_hull_meV_per_atom": 63, "cohesive_energy_eV_per_atom": 2.5, "band_gap_eV": 0.0, "states_at_fermi_level_per_eV_per_atom": 0.37, "unenhanced_sommerfeld_coefficient_mJ_per_K2_per_mol_of_atoms": 0.87, "density_g_per_cm3": 6.94, "volume_Å3_per_atom": 26.84, "magnetic_order": "none", "dimensions_of_bonding": 3, "is_polar": false, "nearest_neighbours_Å": {"Ag–In": 3.0, "In–In": 3.01, "Sr–In": 3.67}, "neighbours": {"Sr": "18 In at 3.67 to 4.26 Å", "Ag": "10 In (4 at 3.00, 2 at 3.02 and 4 at 3.07 Å)", "In1": "2 Ag at 3.02 Å, 8 In (4 at 3.10 and 4 at 3.19 Å) and 2 Sr at 4.26 Å [distorted icosahedron]", "In2": "8 In (4 at 3.02, 2 at 3.27 and 2 at 3.34 Å) and 2 Sr at 3.82 Å [2 more In at 3.74 Å]", "In3": "1 Ag at 3.00 Å, 9 In at 3.01 to 3.80 Å and 2 Sr at 3.67 and 4.07 Å", "In4": "1 Ag at 3.07 Å, 12 In at 3.10 to 3.82 Å and 1 Sr at 3.89 Å"}, "lowest_mixture_of_other_formulas": [{"formula": "Sr2AgIn12", "space_group": "P4/nbm", "share_of_atoms": 0.577, "formation_energy_eV_per_atom": -0.295, "structure_is_from": "Alexandria"}, {"formula": "In", "share_of_atoms": 0.308}, {"formula": "AgIn2", "space_group": "Fm-3m", "share_of_atoms": 0.115, "formation_energy_eV_per_atom": -0.066, "structure_is_by_analogy": true}], "energy_above_that_mixture_meV_per_atom": 63}, "notes_on_the_results": {"notes": ["The AgIn₂ in the mixture lies 19 meV per atom below a measured form, which is in space group I4/mcm (COD 1509415).", "No moments survive from a start with parallel spins."]}, "run_times": {"relaxation_and_ground_state": ["The learned potential PET-MAD, first guess at the structure, which DFT may not use (13 atoms): 17 s on 4 vCPUs (AMD EPYC).", "r²SCAN single point, 2 runs (13 atoms): 15 s (96 k-points, light settings) and 25 s (40 k-points, spin-polarised) on 4 vCPUs (Intel Xeon).", "r²SCAN single point, 2 runs (13 atoms): 7 s (96 k-points, spin-polarised, light settings) and 18 s (324 k-points) on 16 vCPUs (AMD EPYC).", "r²SCAN relaxation (13 atoms, 144 k-points, 7 steps): 21 s on 16 vCPUs (Intel Xeon).", "r²SCAN single point with band energies (13 atoms, 160 k-points, bands at 186 k-points): 20 s on 16 vCPUs (Intel Xeon).", "Together these used 21 vCPU-minutes."]}}